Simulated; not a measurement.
{"kind": "a ferroelectric domain wall in a random alloy", "material": "Zn₀.₈₃₃Be₀.₁₆₇O", "phase": "wurtzite (P6₃mc), whose non-polar parent has flat hexagonal layers. That phase is assumed, and needn't be the stable one, nor switch in practice", "condition": "on its own relaxed lattice", "wall": "180° wall on (11-20), the armchair inversion boundary", "method": "Plane-wave PAW DFT at 0 K, with no applied field and no zero-point energy, in the DFT code, whose builds are named with the runs below. The main method is r²SCAN+rVV10, on whose forces the structures were relaxed. The periodic cell has 240 sites and two walls, and is 23 Å long. It holds one random arrangement (number 1), with the guests spread evenly over the planes, and its lattice is the single domain's, relaxed in the host's shape. The wall's energy is the mean of four walls, from two cells in which the domains have changed places, so that the alloy's local preference for either domain cancels. One wall was then put at four places, 1.6 Å apart, which climbing elastic bands join, with the wall held flat, so that all the rows of atoms in one plane reverse together. A wall that moves row by row meets lower barriers. The learned potential PET-MAD proposed starts and steps. It relaxed 6 shaken copies of each single domain, 11 of each place of the wall and several starting paths for each band, and DFT tried the lowest. A copy of a single domain in which a row had reversed wasn't counted, though in a rich alloy one can be lower. The values in r²SCAN, PBEsol, LDA and HSE06 are single points on the main method's structures, stretched as each one's lattice of the pure host is, which tend to agree better than separate relaxations would. In a rich alloy the pure host's stretch leaves the other methods under stress. The DFT code's energies are on a shifted 2×2×1 k-mesh, at a cutoff of 540 eV (510 in HSE06). Its search for lower electronic states was on for each of those points, which were closed shells, without spin.", "numerical_checks": "One arrangement in a small cell is only a sample. Along one series of AlScN the wall's energy strayed from a smooth trend by up to about 20%. Barriers hold only for the cell that is named, since in AlN eight lone defects' effects on one changed by 100% of their mean size, on average, in a cell of twice the area.", "series": ["The 180° wall on (11-20), the armchair inversion boundary, in ZnO alloyed with Be, in arrangement 1, changing the share of its Zn that is replaced", "The 180° wall on (11-20), the armchair inversion boundary, in ZnO with about 17% of its Zn replaced, in arrangement 1, changing the guests"], "lab_check": "No measured barrier or binding energy was found, nor any directly measured wall energy, so those are unchecked. The main method met five of six marks on walls' structure and gap, which were set beforehand. At GaN's (10-10) wall one domain's Ga layers lie 7.5 pm along c from the other's N layers, against a measured 8 ± 1 (7% less), and the wall expands by 4.7 pm, against 0 ± 4, which is the miss (1.7% of the planes' spacing; Labat et al., doi:10.1021/acsnano.5b03857). That plane is lower than (11-20), as is seen. The gap there is unchanged within 0.4%, where luminescence suggests a fall of 0.55% (arXiv:1607.04036). That met its mark only barely, so small changes of a gap shouldn't be trusted. In GaN with 31% Sc, the steps between facing columns are 2% larger for the metals, and 15% smaller for N, than those imaged in a film that its authors modelled at that share (arXiv:2312.08645).", "wall_energy_mJ_per_m2": {"r²SCAN+rVV10": 238, "r²SCAN": 217, "PBEsol": 212, "LDA": 244, "HSE06": 191}, "mean_barrier_of_the_three_steps_in_both_directions_mJ_per_m2": {"r²SCAN+rVV10": 153, "r²SCAN": 154, "PBEsol": 153, "LDA": 166, "HSE06": 160}, "agreement": "The methods agree on the sign of the wall's energy, and span 22% of the largest value. The methods agree on the sign of the mean barrier to one step of the wall, and span 8% of the largest value.", "frame": "The wall lies in the xy plane, with the domain A above it and B below, and a step moves it upwards, so that B grows. From the non-polar parent, A's cations are shifted against its anions towards +x, and B's towards −x, and at a 90° wall both towards +z as well. A row is a line of atoms along x.", "steps": [{"band": 1, "cations_in_the_rows_that_reverse": {"Zn": 7, "Be": 1}, "barrier_upwards_and_downwards_eV": {"r²SCAN+rVV10": [1.219, 1.035], "r²SCAN": [1.322, 1.035], "PBEsol": [1.185, 1.05], "LDA": [1.142, 1.128], "HSE06": [1.568, 1.054]}}, {"band": 2, "cations_in_the_rows_that_reverse": {"Zn": 6, "Be": 2}, "barrier_upwards_and_downwards_eV": {"r²SCAN+rVV10": [1.188, 1.107], "r²SCAN": [1.182, 1.093], "PBEsol": [1.189, 1.091], "LDA": [1.272, 1.176], "HSE06": [1.192, 1.087]}}, {"band": 3, "cations_in_the_rows_that_reverse": {"Zn": 7, "Be": 1}, "barrier_upwards_and_downwards_eV": {"r²SCAN+rVV10": [0.887, 0.862], "r²SCAN": [0.885, 0.855], "PBEsol": [0.915, 0.885], "LDA": [0.994, 0.966], "HSE06": [0.903, 0.865]}}], "in_r²SCAN+rVV10": {"lattice_Å": {"a": 3.132, "c": 5.058}, "shift_between_the_domains_as_a_share_of_the_pure_host's": 0.981, "wall's_area_in_the_cell_Å2": 109.8, "pure_host's_wall_energy_mJ_per_m2": 213, "bonds_and_charges": {"about": "An ion's neighbours are the counter-ions within 1.27 times the mean of its three shortest bonds.", "in_a_single_domain": {"Zn": {"ions_by_number_of_neighbours": {"4": 100}, "shortest_mean_longest_bond_Å": [1.926, 1.961, 2.025], "least_and_most_Bader_charge": [1.27, 1.3]}, "O": {"least_and_most_Bader_charge": [-1.62, -1.29]}, "Be": {"ions_by_number_of_neighbours": {"4": 20}, "shortest_mean_longest_bond_Å": [1.619, 1.701, 1.895], "least_and_most_Bader_charge": [1.76, 1.77]}}, "within_2.9_Å_of_the_walls": {"Zn": {"ions_by_number_of_neighbours": {"4": 54}, "shortest_mean_longest_bond_Å": [1.897, 1.959, 2.072], "least_and_most_Bader_charge": [1.27, 1.31]}, "O": {"least_and_most_Bader_charge": [-1.63, -1.29]}, "Be": {"ions_by_number_of_neighbours": {"4": 10}, "shortest_mean_longest_bond_Å": [1.625, 1.698, 1.864], "least_and_most_Bader_charge": [1.76, 1.77]}}}}, "gap_on_the_k-mesh,_which_misses_Γ,_in_a_single_domain_and_with_the_walls_eV": {"r²SCAN+rVV10": [2.33, 2.32], "HSE06": [3.58, 3.57]}, "structure_in_r²SCAN+rVV10": {"about": "The atoms within 2.9 Å of the plane where the domains were joined, in Å.", "cell": [[10.116, 0.0, 0.0], [0.0, 10.849, 0.0], [-0.097, 2.851, 23.61]], "atoms": ["Zn -0.417 4.412 -2.354", "Zn 2.265 6.228 -2.453", "O 0.304 6.216 -2.419", "O 2.971 4.419 -2.385", "Zn -0.387 9.823 -2.414", "Zn 2.202 0.766 -2.354", "O 0.253 0.803 -2.310", "O 2.966 9.813 -2.341", "Be 4.595 4.383 -2.333", "Zn 7.038 6.180 -2.408", "O 5.065 6.078 -2.541", "O 7.767 4.380 -2.299", "Be 4.593 9.804 -2.235", "Zn 7.025 0.760 -2.255", "O 5.072 0.669 -2.107", "O 7.789 9.838 -2.448", "Zn -0.487 1.672 -0.754", "Zn 2.261 3.516 -0.848", "O 0.240 3.437 -0.831", "O 2.946 1.731 -0.863", "Zn -0.439 7.127 -0.888", "Zn 2.189 8.956 -0.770", "O 0.166 8.948 -0.765", "O 2.768 7.142 -0.823", "Be 4.574 1.795 -0.785", "Zn 7.032 3.355 -0.849", "O 5.027 3.483 -0.864", "O 7.630 1.554 -0.589", "Zn 4.775 7.112 -0.879", "Zn 7.213 9.026 -0.793", "O 5.168 9.038 -0.914", "O 7.628 7.150 -0.810", "Zn 0.153 9.893 0.937", "Zn 2.853 0.876 0.863", "O -0.667 0.775 0.968", "O 2.168 9.946 0.905", "Zn 0.216 4.408 0.853", "Zn 2.815 6.190 0.859", "O -0.420 6.216 0.830", "O 2.187 4.399 0.866", "Zn 5.262 10.057 0.795", "Be 7.780 0.784 0.877", "O 4.851 1.109 0.752", "O 7.294 10.047 0.881", "Be 5.337 4.360 0.752", "Zn 7.697 6.169 0.884", "O 4.836 5.945 0.779", "O 6.970 4.403 0.789", "Zn 0.147 7.175 2.407", "Zn 2.704 8.983 2.504", "O -0.265 9.072 2.653", "O 2.107 7.149 2.373", "Zn 0.208 1.668 2.433", "Zn 2.952 3.513 2.389", "O -0.482 3.471 2.388", "O 2.130 1.749 2.403", "Zn 5.347 7.099 2.318", "Zn 7.858 8.985 2.452", "O 4.676 8.949 2.308", "O 7.313 7.096 2.565", "Be 5.397 1.775 2.153", "Zn 7.691 3.491 2.339", "O 4.911 3.431 2.127", "O 7.076 1.615 2.175"]}, "run_times": ["r²SCAN+rVV10 relaxation of the unit cell, with starts or steps proposed by the learned potential PET-MAD, and its Berry phases (4 atoms): 22 s on 8 vCPUs (AMD EPYC).", "r²SCAN+rVV10 relaxations and elastic bands of a clean wall in the DFT code, with starts or steps proposed by the learned potential PET-MAD (60 atoms): 844 s on 8 vCPUs (AMD EPYC).", "r²SCAN+rVV10 single points, with a search for lower electronic states (60 atoms): 84 s on 8 vCPUs (AMD EPYC).", "r²SCAN+rVV10 relaxations of the alloy's two single domains, in the DFT code, with starts or steps proposed by the learned potential PET-MAD (240 atoms): 468 s on 16 vCPUs (Intel Xeon).", "r²SCAN+rVV10 relaxations of the alloy with the wall at one place, in the DFT code, with starts or steps proposed by the learned potential PET-MAD, 5 runs (240 atoms): 216 to 1,114 s each on 16 vCPUs (AMD EPYC, Intel Xeon).", "r²SCAN+rVV10 elastic bands of one step of the wall, in the DFT code, with starts or steps proposed by the learned potential PET-MAD, 3 runs (240 atoms): 2,743 to 3,523 s each on 16 vCPUs (AMD EPYC, Intel Xeon).", "r²SCAN+rVV10 single points, with a search for lower electronic states (240 atoms): 869 s on 16 vCPUs (Intel Xeon).", "r²SCAN relaxation of the unit cell, with starts or steps proposed by the learned potential PET-MAD, and its Berry phases (4 atoms): 23 s on 8 vCPUs (AMD EPYC).", "r²SCAN single points, with a search for lower electronic states (240 atoms): 642 s on 16 vCPUs (Intel Xeon).", "PBEsol relaxation of the unit cell, with starts or steps proposed by the learned potential PET-MAD, and its Berry phases (4 atoms): 19 s on 8 vCPUs (AMD EPYC).", "PBEsol single points, with a search for lower electronic states (240 atoms): 1,167 s on 16 vCPUs (Intel Xeon).", "LDA relaxation of the unit cell, with starts or steps proposed by the learned potential PET-MAD, and its Berry phases (4 atoms): 22 s on 8 vCPUs (AMD EPYC).", "LDA single points, with a search for lower electronic states (240 atoms): 501 s on 16 vCPUs (AMD EPYC).", "HSE06 relaxation of the unit cell, with starts or steps proposed by the learned potential PET-MAD (4 atoms): 25 s on 8 vCPUs (AMD EPYC).", "HSE06 single points, with a search for lower electronic states (240 atoms): 15,300 s on 32 vCPUs (Intel Xeon)."]}